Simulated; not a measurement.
{"formula": "ZnO", "space_group": "P6_3mc", "property": "a dopant's or impurity's charge states, levels and formation energy", "of": {"defect": "Ca on Zn's site"}, "series": ["Guests on Zn's site in ZnO (P6_3mc)", "Ca on Zn's site in different crystals"], "results": {"r²SCAN": {"method": {"name": "r²SCAN supercell at one k-point, searched from several starting structures in PBEsol, corrected for its size, and set against HSE06's band edges, with the energies of the states that are stable or nearly so from a larger supercell of 140 atoms", "program": "VASP 6.6.1 for the supercells and the alignment of the band edges, and our DFT code for the host's permittivities, gap in HSE06 and competing phases, with our own scripts for the search, the relaxations and the size correction", "known_error": "As it's run here, against 16 measured levels of s and p elements on a site (12 in Si or Ge), this method was 0.09 eV off on average, or 7% of the gap (34% at worst), where guessing mid-gap is 31% off. That passed our mark. It gave no value for 2 more. The tests of the method as it's run here weren't blind: the calculation, and our rules for which values count, were refined after results on those cases had been seen, though nothing was fitted to them. Formation energies were checked only for 8 interstitial 3d metals in Si, and were 0.43 eV (16%) from measured ones on average, and mostly too low.", "formation_energies": "They are VASP's, all lowered by 0.06 eV, which is our DFT code's difference from it on single points at a charge of 0, each with its own elements. That is because VASP's PAW files here are lighter."}, "values": {"host_band_gap_in_HSE06_eV": 2.54, "stable_charges": [0], "transition_levels": [], "formation_energy_with_fermi_level_at_valence_band_top_eV": {"0": 0.61}, "formation_energy_with_fermi_level_in_mid_gap_eV": 0.61, "growth_for_these_energies": {"favours_the_defect": "most", "chemical_potentials_from_elements_at_0_K_eV": {"Ca": -3.13, "Zn": 0.0}, "in_equilibrium_with": ["solid CaO from the Materials Project"]}}, "bader_charges": {"method": "Bader's partition of r²SCAN's density in our DFT code, on VASP's structures and spins, in units of e. They are usually much smaller than formal charges.", "by_the_cell's_charge": {"0": {"guest": 1.53, "atom_that_it_replaces": 1.29, "nearest_neighbours": [{"element": "O", "count": 4, "mean_charge": -1.33, "in_the_perfect_crystal": -1.29}]}}}, "second_code": {"method": "Our DFT code repeated the stable states in r²SCAN as single points on VASP's structures and spins, with its own PAW files and its own energies of the elements. It then searched each for a lower electronic state, with the spin free and the atoms held. The structures, the band edges, any change in a larger supercell and any hydrogen-like estimate are taken from the first calculation, so those aren't checked.", "formation_energy_from_the_elements_in_mid_gap": {"VASP_eV": -2.46, "dft_eV": -2.52, "difference_as_percent": -2.4}, "search_by_charge": {"0": "It found no state more than 0.05 eV lower."}}}, "HSE06": {"method": {"name": "HSE06 supercell at one k-point, with the atoms relaxed from where r²SCAN left them after a search in PBEsol, and corrected for its size, with r²SCAN's changes of energy in a larger supercell of 140 atoms", "program": "Our DFT code, after the semilocal runs in VASP 6.6.1, with our own scripts for the search, the relaxations and the size correction", "known_error": "As it's run here, against 18 measured levels of s and p elements on a site (13 in Si or Ge), this method was 0.08 eV off on average, or 9% of the gap (36% at worst), and mostly too high, where guessing mid-gap is 32% off. That passed our mark. The tests of the method as it's run here weren't blind: the calculation, and our rules for which values count, were refined after results on those cases had been seen, though nothing was fitted to them."}, "values": {"host_band_gap_eV": 2.54, "stable_charges": [0], "transition_levels": []}}, "DD-RSH-CAM": {"method": {"name": "DD-RSH-CAM supercell at one k-point, with the atoms relaxed from where r²SCAN left them after a search in PBEsol, and corrected for its size, with r²SCAN's changes of energy in a larger supercell of 140 atoms", "program": "Our DFT code, after the semilocal runs in VASP 6.6.1, with our own scripts for the search, the relaxations and the size correction", "known_error": "As it's run here, against 16 measured levels of s and p elements on a site (13 in Si or Ge), this method was 0.10 eV off on average, or 10% of the gap (42% at worst), and mostly too high, where guessing mid-gap is 31% off. That passed our mark. It gave no value for 2 more. The tests of the method as it's run here weren't blind: the calculation, and our rules for which values count, were refined after results on those cases had been seen, though nothing was fitted to them."}, "values": {"host_band_gap_eV": 3.94, "stable_charges": [0], "further_charges_may_be_stable": true, "transition_levels": []}}}, "agreement": "The functionals r²SCAN, HSE06 and DD-RSH-CAM agree that this defect stays neutral, with no donor or acceptor level. Further charges may be stable in DD-RSH-CAM. These results aren't independent: the hybrids start from r²SCAN's structures and spins, or from each other's, and try no other charge, and r²SCAN takes HSE06's band edges.", "formation_energy_from_the_elements_in_mid_gap": {"about": "The guest comes from its element at 0 K, and any atom that it replaces returns to its own, so no compound limits their chemical potentials. The Fermi level is in the middle of HSE06's gap, and each method has its own lowest charge there. The elements have r²SCAN's structures and magnetic orders in each method, but for weak moments and moves worth under 0.05 eV, and any change that r²SCAN found in a larger supercell is added in each. Unless it's noted otherwise, the r²SCAN and rev-vdW-DF2 values are VASP's, shifted by our DFT code's difference from it on single points in r²SCAN. The HSE06 value comes from the same code and supercells as its levels, with no dispersion forces. The rev-vdW-DF2 value comes from single points in VASP on r²SCAN's structures and spins, at each charge within 0.5 eV of the lowest in r²SCAN. HSE06's and rev-vdW-DF2's formation energies haven't been checked against measurements.", "r²SCAN": {"program": "VASP, shifted towards our DFT code", "charge": 0, "energy_eV": -2.52}, "HSE06": {"program": "our DFT code", "charge": 0, "energy_eV": -2.27, "by_charge_with_fermi_level_at_valence_band_top_eV": {"0": -2.27}}, "rev-vdW-DF2": {"program": "VASP, shifted towards our DFT code", "charge": 0, "energy_eV": -2.55}, "agreement": {"on_the_sign": "they agree", "spread_eV": 0.28, "spread_as_percent_of_the_mean_size": 11}}, "explaining_quantities": {"about": "These are for the first supercell, and the charges that came out stable, except those whose energy is only an estimate. Each functional relaxes from the last one's structure, and stops once it's predicted to gain under 8 meV more (16 in r²SCAN, after its first step), so distances may be a few hundredths of an Å off its own minimum, or still the last one's. One k-point can split bonds that should be equal, by as much as 6% for a soft centre in a narrow gap, and so a splitting of that size doesn't show a real distortion. A guest's move off its site may be false too. Orbitals are Kohn–Sham ones at the supercell's one k-point, which misses the band edges, and count from that functional's own valence-band top with no correction for the cell's charge, so they aren't transition levels. The nearest atoms needn't all be bonded.", "host_band_edges_on_r²SCAN's_structure_with_the_mean_potentials_aligned": {"r²SCAN": {"valence_band_top_eV": 0.0, "conduction_band_bottom_eV": 1.23}, "HSE06": {"valence_band_top_eV": -0.91, "conduction_band_bottom_eV": 1.63}}, "host_static_permittivity_in_r²SCAN_principal_values": [8.8, 8.8, 9.7], "r²SCAN": {"moments_and_shares": "within VASP's atomic spheres", "nearest_atoms_of_the_replaced_atom_Å": {"O": [1.97, 1.97, 1.97, 1.98]}, "by_charge": {"0": {"nearest_atoms_Å": {"O": [2.19, 2.19, 2.19, 2.22]}, "guest_off_its_site_Å": 0.02, "largest_move_of_a_host_atom_Å": 0.23, "the_cell's_moment_μB": 0, "highest_filled_orbital": {"eV": -0.11, "percent_on_the_guest": 0}, "lowest_empty_orbital": {"eV": 2.19, "percent_on_the_guest": 0}}}}, "HSE06": {"moments_and_shares": "Hirshfeld's and Voronoi's, in our DFT code", "nearest_atoms_of_the_replaced_atom_Å": {"O": [1.97, 1.97, 1.97, 1.98]}, "by_charge": {"0": {"nearest_atoms_Å": {"O": [2.16, 2.16, 2.16, 2.19]}, "guest_off_its_site_Å": 0.02, "largest_move_of_a_host_atom_Å": 0.2, "the_cell's_moment_μB": 0, "highest_filled_orbital": {"eV": -0.13, "percent_on_the_guest": 0}, "lowest_empty_orbital": {"eV": 3.47, "percent_on_the_guest": 1}}}}, "DD-RSH-CAM": {"moments_and_shares": "Hirshfeld's and Voronoi's, in our DFT code", "nearest_atoms_of_the_replaced_atom_Å": {"O": [1.97, 1.97, 1.97, 1.98]}, "by_charge": {"+2": {"is_settled": false, "nearest_atoms_Å": {"O": [2.12, 2.15, 2.19, 2.28]}, "guest_off_its_site_Å": 0.8, "largest_move_of_a_host_atom_Å": 1.01, "the_cell's_moment_μB": 0, "highest_filled_orbital": {"eV": -0.16, "percent_on_the_guest": 0}, "lowest_empty_orbital": {"eV": 4.58, "percent_on_the_guest": 2}}, "0": {"nearest_atoms_Å": {"O": [2.16, 2.16, 2.16, 2.19]}, "guest_off_its_site_Å": 0.02, "largest_move_of_a_host_atom_Å": 0.19, "the_cell's_moment_μB": 0, "highest_filled_orbital": {"eV": -0.15, "percent_on_the_guest": 0}, "lowest_empty_orbital": {"eV": 4.88, "percent_on_the_guest": 1}}}}}, "structure": {"host": {"relaxed_in": "r²SCAN", "relaxed_by": "our DFT code", "cell": {"a": 3.235, "c": 5.212}, "sites": [["Zn", "2b", "1/3", "2/3", 0], ["O", "2b", "1/3", "2/3", 0.3796]], "starting_structure": "a measured one from the Crystallography Open Database"}, "defect_in_r²SCAN": {"supercell_vectors_Å": [[9.706, 0.0, 0.0], [4.853, 8.406, 0.0], [0.0, 0.0, 10.423]], "the_16_nearest_atoms_from_the_guest_by_charge_Å": {"0": [["O", -1.8, -1.04, -0.69], ["O", 1.8, -1.03, -0.69], ["O", 0.01, 2.08, -0.7], ["O", -0.01, -0.01, 2.22], ["O", -0.01, 0.0, -3.15], ["Zn", 1.65, -0.96, -2.64], ["Zn", -0.01, 1.92, -2.64], ["Zn", -1.67, -0.96, -2.64], ["Zn", -3.27, 0.0, 0.03], ["Zn", -1.64, -2.83, 0.03], ["Zn", -1.63, 2.84, 0.03], ["Zn", 1.65, -2.83, 0.03], ["Zn", 1.64, 2.84, 0.02], ["Zn", 3.28, 0.0, 0.02], ["Zn", -0.01, 1.89, 2.7], ["Zn", 1.63, -0.95, 2.7]]}}}, "notes": {"on all the methods": ["Charges from +2 to −2 were calculated, in a supercell of 72 atoms whose images lie 9.7 Å apart. There, at one mean-value k-point, away from Γ, VASP relaxed 23 defect structures with PBEsol, and then, with r²SCAN, the best at each charge that the defect held. A relaxation stops, often at its first step in the second functional, once it is predicted to gain under 4 meV more in the first or 8 meV in the second (16 after its first step), and that gain is counted. One that runs out of steps may have up to 50 meV left. The size correction (after Kumagai and Oba) uses a static permittivity of 8.8 to 9.7 by axis. Of the structures in PBEsol, 4 began from random distortions, at a charge of 0. Where PBEsol left other forms near the best there, the lowest few were relaxed in r²SCAN too. That stage found no clearly lower state that is counted.", "An electron that might trap itself beside it wasn't sought.", "Only the nearest neighbours are listed, so longer bonds may be left out.", "Every value leaves out spin–orbit coupling, which in r²SCAN narrows the host's gap by 0.02 eV (2%).", "The host was relaxed with its symmetry kept. On a coarser k-mesh that both codes took, VASP's gap with the supercell's PAW files differs from our DFT code's in HSE06 by −0.058 eV (−2.3%), and in DD-RSH-CAM by −0.083 eV (−2.1%). The conduction-band bottom is set by our DFT code's gap, so depths below it from VASP's cells would change by as much against VASP's own.", "DD-RSH-CAM's share of exact exchange comes from the electronic permittivity in r²SCAN, and wasn't made self-consistent. Fitted to the screening in the random-phase approximation on r²SCAN's bands, its inverse range is 1.40 Å⁻¹.", "The search can still miss a lower structure. In 91 settled defects of a random sample, twelve further random starting structures at each charge that they held lowered the least energy at some Fermi level by over 0.1 eV in 11, in r²SCAN's first supercell. The median of those falls was 0.4 eV (17% of the gap), and the largest 1.9 eV. Counting unstable charges too, 27 of 424 states fell by over 0.1 eV. This record's values include no such further random structures.", "To scale any error here, 0.1 eV is 3.9% of this crystal's gap in HSE06. The tests and other runs of ours that the methods' notes cite mostly used earlier builds of the programs."], "on r²SCAN": ["Aligned by the mean electrostatic potential, HSE06's valence-band top lies 0.92 eV below r²SCAN's, and its conduction-band bottom 0.40 eV above r²SCAN's, whose gap is 1.23 eV with the supercell's settings. Unless it is said below, a deep level stays put while those edges move, so its depth changes by that edge's shift.", "With r²SCAN, VASP also relaxed the states that are stable or nearly so in a larger supercell, of 140 atoms whose images lie 12.4 Å apart, and corrected them likewise. That changed their energies by −0.07 eV at 0. The results include those changes, while the structures are the first cell's. Any other charge takes the change of the nearest one that was repeated. Counting from the valence-band top, the first cell alone gave no level in the gap.", "The defect is neutral at every Fermi level, with no level in the gap.", "At a charge of 0, it has 4 O at 2.19 to 2.22 Å, where Zn had 4 O at 1.97 Å.", "With the Fermi level at the valence-band top, the formation energy is 2.54 eV at a charge of +2. By these runs that charge is never stable, and in a larger cell the defect may not keep it.", "O₂ is taken as no richer than at 1000 K and 1 bar, and all else is at 0 K.", "HSE06 often makes so wide a gap too narrow, by a few tenths of an eV or, in the widest, by over 2 eV, so levels may lie further from one edge or both than is given, and one just inside the true gap may be missed. The edges' error also passes into the formation energies of charged states, and of those with a shallow or localised carrier.", "The chemical potentials rest on energies at 0 K in r²SCAN, by our DFT code, of the elements, the host and any competing phases, each relaxed within its symmetry and searched for lower magnetic states in small cells. Those phases were picked from lists of known and predicted crystals by earlier calculations and learned potentials' estimates, so one may have been missed. Unmeasured cells that seem to be only the host with a little of the guest weren't counted.", "The formation energy depends only on the difference between the two chemical potentials, and other pairs may give the same."], "on HSE06": ["Our DFT code then relaxed the perfect cell and two of the defect's structures in HSE06, on the same lattice. The perfect cell's atoms moved by up to 0.01 Å, which gained 0.00 eV, and the defect's structures were given the same moves beforehand. The valence-band top and the gap of 2.54 eV are HSE06's by our DFT code for the crystal's own cell, whose atoms were relaxed likewise, but on a k-mesh and with its symmetry kept. That hardly changed the gap.", "At each structure's end our DFT code searched for a lower electronic state, with the net spin free. The atoms were held in that search, so it can miss a state that is lower only once they have moved. For the states that count it found none more than 0.03 eV lower.", "With r²SCAN, VASP also relaxed the states that are stable or nearly so in a larger supercell, of 140 atoms whose images lie 12.4 Å apart, and corrected them likewise. That changed their energies by −0.07 eV at 0. HSE06 wasn't run in that cell, and its energies at those charges are given the same changes. Any other charge takes the change of the nearest one that was repeated.", "The defect is neutral at every Fermi level, with no level found in the gap. No positive state was found to be stable in the gap. No negative state was found to be stable in the gap.", "Counting from the valence-band top, the study from r²SCAN's energies, in the same gap, has no level in the gap.", "At a charge of 0, it has 4 O at 2.16 to 2.19 Å, where Zn had 4 O at 1.97 Å.", "The defect's own relaxation in HSE06 gained 0.08 eV at +2 and 0.02 eV at 0.", "HSE06 often makes so wide a gap too narrow, by a few tenths of an eV or, in the widest, by over 2 eV, so levels may lie further from one edge or both than is given, and one just inside the true gap may be missed."], "on DD-RSH-CAM": ["Our DFT code then relaxed the perfect cell and two of the defect's structures in DD-RSH-CAM, on the same lattice. The perfect cell's atoms moved by up to 0.01 Å, which gained 0.01 eV, and the defect's structures were given the same moves beforehand. The valence-band top and the gap of 3.94 eV are DD-RSH-CAM's by our DFT code for the crystal's own cell, whose atoms were relaxed likewise, but on a k-mesh and with its symmetry kept. That hardly changed the gap. DD-RSH-CAM's share of exact exchange falls from 100% at short range to 23% at long range, which is the inverse of the crystal's electronic permittivity, and is half way between at 0.3 Å.", "At a charge of +2, some of the holes are in a bond between the host's own O atoms. In DD-RSH-CAM the lowest such bond that we found in the perfect crystal, calculated likewise, has its own level (+2/0) 0.16 eV above the valence-band top. The defect's state in DD-RSH-CAM lies about as low as it would with such holes in such bonds far away (by that bond's energy in the first supercell), so they are taken as the host's, and that method counts no charge from +2 up. Whether a charge more positive than 0 is stable isn't known.", "At each structure's end our DFT code searched for a lower electronic state, with the net spin free. The atoms were held in that search, so it can miss a state that is lower only once they have moved. For the states that count it found none more than 0.03 eV lower.", "With r²SCAN, VASP also relaxed the states that are stable or nearly so in a larger supercell, of 140 atoms whose images lie 12.4 Å apart, and corrected them likewise. That changed their energies by −0.07 eV at 0. DD-RSH-CAM wasn't run in that cell, and its energies at those charges are given the same changes. Any other charge takes the change of the nearest one that was repeated.", "As the Fermi level rises through the gap, the defect's charge seems to go from +2 to 0. (+2/0) isn't settled, and came out 0.07 eV above the valence-band top and 3.87 eV below the conduction-band bottom. It takes more than one electron at once, and there the charge +1 lies at most 0.07 eV higher (which is what a free hole adds to the charge of 0), so the size of any negative U isn't known. No negative state was found to be stable in the gap.", "Counting from the valence-band top, the study from r²SCAN's energies, in HSE06's gap of 2.5 eV, has no level in the gap.", "At a charge of 0, it has 4 O at 2.16 to 2.19 Å, where Zn had 4 O at 1.97 Å. At a charge of +2, it has 4 O at 2.12 to 2.28 Å, where Zn had 4 O at 1.97 Å, and lies 0.8 Å off the site, and 2 O atoms have moved 1.0 Å off their sites, and two O have formed a bond of 1.46 Å.", "The defect's own relaxation in DD-RSH-CAM gained 0.16 eV at +2 and 0.04 eV at 0.", "That near the valence-band top, and at so high a charge, (+2/0) may not lie in the gap at all, given the error of the correction for the cell's size.", "In our tests on oxides of Zn, Cd or main-group metals, DD-RSH-CAM's gap was usually wider than the measured one, in nine of them by 0.7 eV on average. So this gap may be too wide, and levels may lie nearer one edge or both than is given.", "This Ca has no valence electron left to give once the defect's charge is 0, so at +2 the further holes are on the host's atoms."]}, "run_times": ["HSE06 single point, with a search for lower states, in our DFT code (72 atoms): 217 s on 8 vCPUs (AMD EPYC).", "HSE06 relaxation, with a search for lower states, in our DFT code (72 atoms): 137 s on 8 vCPUs (AMD EPYC).", "HSE06 band edges of the host in our DFT code (4 atoms): 7 s on 16 vCPUs (AMD EPYC).", "HSE06 relaxation of the host's own cell in our DFT code (4 atoms): 24 s on 8 vCPUs (Intel Xeon).", "HSE06 band edges of the host in our DFT code (4 atoms): 31 s on 8 vCPUs (Intel Xeon).", "HSE06 relaxation, with a search for lower states, in our DFT code (72 atoms): 17 s on one H200.", "HSE06 relaxation, with a search for lower states, in our DFT code (72 atoms): 17 s on one H100.", "DD-RSH-CAM single point, with a search for lower states, in our DFT code (72 atoms): 311 s on 8 vCPUs (AMD EPYC).", "DD-RSH-CAM relaxation, with a search for lower states, in our DFT code (72 atoms): 222 s on 8 vCPUs (AMD EPYC).", "DD-RSH-CAM band edges of the host in our DFT code (4 atoms): 9 s on 16 vCPUs (AMD EPYC).", "DD-RSH-CAM relaxation of the host's own cell in our DFT code (4 atoms): 46 s on 8 vCPUs (Intel Xeon).", "DD-RSH-CAM band edges of the host in our DFT code (4 atoms): 44 s on 8 vCPUs (Intel Xeon).", "DD-RSH-CAM relaxation, with a search for lower states, in our DFT code, 2 runs (72 atoms): 24 to 25 s each on one H200.", "HSE06 single point of a reference in our DFT code, 2 runs (1 to 2 atoms): 13 to 28 s each on 8 vCPUs (AMD EPYC).", "r²SCAN single point, with a search for lower states, in our DFT code, 2 runs (72 atoms): 30 to 50 s each on 8 vCPUs (AMD EPYC).", "r²SCAN single point of a reference in our DFT code, 2 runs (1 to 2 atoms): 3 to 6 s each on 8 vCPUs (AMD EPYC)."]}